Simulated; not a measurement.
{"formula": "Li6UTi2N6", "space_group": "P-31m", "property": "relaxed structure and formation energy", "method": {"name": "r²SCAN", "program": "dft", "known_error": "On compounds of Pa to Cm in our tests, with or without rVV10, it missed over 50 measured formation enthalpies by 0.07 to 0.08 eV per atom and 147 volumes by 2.2% on average. Its competing phases and elements may have used any of our builds. Put on one zero, their energies agreed within 0.13 meV per atom in nine of ten, but about one magnetic run in fifty ended in another state."}, "notes": ["A learned potential took the relaxation's first steps, and DFT finished it. No distortion of lower symmetry was looked for, except any that an order of spins or orbitals brings, so the crystal may be unstable against one.", "The values with spin–orbit coupling rest on a further run, with no atom moved and the spins started along c. All the others leave it out. With Pa to Cm we haven't tested the coupling's effect on the formation energy against measurement, and it can differ much between functionals and between programs.", "The hull is built from a list of measured and predicted phases of these elements, in the same method. Most of those were relaxed by a learned potential and then loosely by DFT, which in a few left the potential's cell as it was.", "In our tests the cohesive energies of 22 transition metals missed by 0.4 eV per atom on average, and a compound carries its elements' errors in proportion.", "In our tests the cohesive energies of Th to Cm missed by up to 1 eV per atom.", "The formation energy is relative to bcc Li, α-U, ω-Ti (lower in r²SCAN than its usual form) and N₂ molecules.", "Our list of phases has no other structure of this formula, so none was compared.", "A partly filled 5f shell has several states in r²SCAN, and a calculation can end in one that is up to 0.1 eV per atom above the lowest, with another gap and another ranking of the magnetic orders. In our tests, r²SCAN's volumes for metals with moments on uranium ran from 4% too small to 7% too large. In our tests against measurement, r²SCAN bound U₂N₃ too strongly, by 0.12 to 0.15 eV per atom, though it had UN's formation energy right.", "The moments on uranium are the spins alone, without the orbital moment, which opposes the spin and is usually as large or larger. The real moments on uranium, and their order, may be quite different, and in many such metals they vanish.", "Uranium has no stable isotope, so this crystal is radioactive.", "r²SCAN can give a metal moments that are too large, or that the real one lacks, and can choose the wrong order."], "caution": "Some of these results are doubtful; see the notes after them.", "values": {"formation_energy_eV_per_atom": -1.168, "energy_above_hull_meV_per_atom": 67, "cohesive_energy_eV_per_atom": 4.7, "band_gap_eV": 0.0, "states_at_fermi_level_per_eV_per_atom": 0.15, "unenhanced_sommerfeld_coefficient_mJ_per_K2_per_mol_of_atoms": 0.35, "density_g_per_cm3": 5.26, "volume_Å3_per_atom": 9.68, "magnetic_order": "antiferromagnetic", "kind_of_order_is_decided_in_this_method": true, "net_moment_μB_per_formula_unit": 0.0, "formation_energy_with_spin_orbit_eV_per_atom": -1.18, "band_gap_with_spin_orbit_eV": 0.0, "states_at_fermi_level_with_spin_orbit_per_eV_per_atom": 0.2, "dimensions_of_bonding": 3, "is_polar": false, "nearest_neighbours_Å": {"Li–N": 1.99, "Ti–N": 2.19, "U–N": 2.23}, "neighbours": {"Li": "4 N (1 at 1.99, 2 at 2.08 and 1 at 2.17 Å) [LiN₄ tetrahedron, angles 103 to 116°]", "U": "6 N at 2.23 Å, 6 Li at 2.79 Å and 6 Ti at 3.22 Å [UN₆ octahedron, angles 85 to 95°]", "Ti": "6 N at 2.19 Å, 6 Li at 2.75 Å, 3 U at 3.22 Å and 3 Ti at 3.22 Å [TiN₆ octahedron, angles 85 to 94°]", "N": "4 Li (1 at 1.99, 2 at 2.08 and 1 at 2.17 Å), 2 Ti at 2.19 Å and 1 U at 2.23 Å"}, "shortest_distances_of_other_pairs_Å": {"Li–Li": 2.21}, "lowest_mixture_of_other_formulas": [{"formula": "Li5TiN3", "space_group": "P1", "share_of_atoms": 0.533, "formation_energy_eV_per_atom": -0.993, "structure_is_from": "the Materials Project"}, {"formula": "LiUN2", "space_group": "I4_1/amd", "share_of_atoms": 0.267, "formation_energy_eV_per_atom": -1.425, "structure_is_from": "the Materials Project"}, {"formula": "LiTi5N6", "space_group": "C2/m", "share_of_atoms": 0.178, "formation_energy_eV_per_atom": -1.83, "structure_is_from": "Alexandria"}, {"formula": "Li", "share_of_atoms": 0.022}], "energy_above_that_mixture_meV_per_atom": 67}, "structure": {"cell": {"a": 5.572, "c": 5.399}, "sites": [["Li", "6k", 0.3397, 0, 0.3788], ["U", "1a", 0, 0, 0], ["Ti", "2c", "1/3", "2/3", 0], ["N", "6k", 0.3393, 0, 0.7816]], "relaxed_in": "r²SCAN", "before_relaxation": {"source": "a calculated one, made by putting other elements into a structure from the Materials Project or the Crystallography Open Database and relaxing it with the learned potential PET-OMat", "space_group": "P-31m", "cell": {"a": 5.573, "c": 5.483}, "sites": [["Li", "6k", 0.3406, 0, 0.3736], ["U", "1a", 0, 0, 0], ["Ti", "2c", "1/3", "2/3", 0], ["N", "6k", 0.3358, 0, 0.7827]]}}, "notes_on_the_results": {"notes": ["The states at the Fermi level are averaged over about 0.1 eV. Its bands overlap so little that this average may be what gives it most of them, so they and the Sommerfeld coefficient are only rough.", "Through its 4 N, Li shares edges with 3 Li, 1 U and 2 Ti, and corners with 6 Li (Li–N–Li 103 to 104°), 2 U and 4 Ti. Through its 6 N, U shares edges with 6 Li and 6 Ti, and corners with 12 Li. Through its 6 N, Ti shares edges with 6 Li, 3 U and 3 Ti, and corners with 12 Li.", "The Ti ions lie on a symmetry axis and, by a rough count from the net moment, may have their d level partly filled, and no run started from a Jahn–Teller distortion that alternates from ion to ion. So r²SCAN could have missed a gap that needs such a distortion, or an order of the orbitals or charges.", "It has no gap, as the valence and conduction bands overlap, by at least 0.04 eV. DFT can miss strong correlation in the 5f bands of uranium, so the real states at the Fermi level may be quite different.", "With spin–orbit coupling it has no gap, as the valence and conduction bands touch. Without it there is none, as they overlap by at least 0.04 eV.", "Its bands, in r²SCAN, touch or overlap only slightly, and that functional can close a real gap."]}, "run_times": {"relaxation_and_ground_state": ["The learned potential PET-OMat, first guess at the structure, which DFT may not use (15 atoms): 9 s on 4 vCPUs (Intel Xeon).", "r²SCAN single point, 2 runs (15 atoms): 8 s (80 k-points, spin-polarised) and 14 s (392 k-points, light settings) on 4 vCPUs (Intel Xeon).", "r²SCAN single point, 18 runs (spin-polarised): from 6 s (15 atoms, 392 k-points, light settings) to 2.3 min (60 atoms, 192 k-points) on 16 vCPUs, summing to 7.3 min.", "r²SCAN relaxation, 4 runs (spin-polarised): from 67 s (15 atoms, 7×7×7 k-mesh, 7 steps) to 9.2 min (60 atoms, 72 k-points, 10 steps) on 16 vCPUs, summing to 18 min.", "r²SCAN single point (30 atoms, 196 k-points, spin-polarised, light settings): 40 s on 16 vCPUs (Intel Xeon).", "r²SCAN single point with band energies, 3 runs (30 atoms, 384 k-points, spin-polarised): from 32 s (bands at 38 k-points) to 71 s (bands at 98 k-points) on 16 vCPUs (Intel Xeon), summing to 2.3 min.", "r²SCAN single point with density of states (30 atoms, 75 k-points, 600-point k-mesh for the density of states, spin-polarised): 17 s on 16 vCPUs (Intel Xeon).", "r²SCAN+SOC single point with density of states (30 atoms, 75 k-points, 600-point k-mesh for the density of states): 6.0 min on 16 vCPUs (Intel Xeon).", "r²SCAN+SOC single point with band energies (30 atoms, 75 k-points, bands at 9 k-points): 31 s on 16 vCPUs (Intel Xeon).", "Together these used 9.3 vCPU-hours."]}}